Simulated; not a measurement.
{"formula": "RbMnF3", "space_group": "Pm-3m", "property": "the electronic and static permittivities, Born charges and optical vibrations at Γ", "method": {"name": "a repeat of the dielectric response, starting from the crystal as relaxed in r²SCAN+U (U = 1.7 eV on Mn)", "program": "VASP 6.6.1", "the_first_calculation_was_run_in": "r²SCAN+U, with HSE06's ε∞", "as_run": ["The repeat took the electronic permittivity from our DFT code, so it doesn't test that."], "by_quantity": ["static permittivity: r²SCAN+U, with HSE06's ε∞; with our DFT code's ε∞"], "the_first_calculation_in_general": "Perturbation theory gives the electronic permittivity and, except in most magnets, the Born charges. Where it can't take the ground state's functional, another stands in. Harmonic vibrations give the ions' part. Against measurements, r²SCAN's electronic permittivity was typically 5% off (HSE06's 2%), at worst 31% high or 66% low, and the top frequency 3%. Across 120 crystals, r²SCAN's static permittivity was typically 4% off below 20, and 21% above. Our DFT code gives the electrons' response and force constants. A repeat uses VASP. Our own scripts take slopes where runs give only forces or Berry phases, impose symmetry and sum rules, find the modes, and apply Gonze and Lee's formulas."}, "notes": ["The repeat took the electronic permittivity from our DFT code, so it doesn't test that."], "structure": {"cell": {"a": 4.244}, "sites": [["Rb", "1a", 0, 0, 0], ["Mn", "1b", 0.5, 0.5, 0.5], ["F", "3c", 0, 0.5, 0.5]], "relaxed_in": "r²SCAN+U (U = 1.7 eV on Mn)", "starting_structure": "a calculated one from the Materials Project"}, "values": {"static_permittivity": "7.7 (with our DFT code's ε∞)", "lowest_optical_vibration_at_Γ_in_cm⁻¹": 107, "highest_vibration_at_Γ_without_the_longitudinal_shift_in_cm⁻¹": 384, "highest_vibration_at_Γ_with_the_longitudinal_shift_in_cm⁻¹": 468}, "notes_on_the_results": {"notes": ["VASP calculated the Born charges from Berry phases, and the vibrations at Γ from displacements, in r²SCAN+U, for the crystal as our DFT code relaxed it, in its magnetic order.", "Born charges in e, as means over directions: Rb +1.24, Mn +2.36, F −1.20 (principal values −1.72, −0.94 and −0.94).", "Optical vibrations at Γ, without the longitudinal shift, in cm⁻¹: 107* (×3), 150 (×3), 191* (×3), 384* (×3). Those marked * are infrared-active. The lowest one's kinetic energy is 57% Rb, 23% F and 21% Mn, and the highest one's 85% F and 15% Mn. With our DFT code's electronic permittivity, the highest frequency with the field of a long polar wave is 468 cm⁻¹.", "With our DFT code's electronic part, whose mean is 2.26, VASP's charges and vibrations give a static permittivity of 7.66. The polar vibrations' mean frequency, weighted by what each adds and taken over inverse squares, is 149 cm⁻¹."]}, "run_times": {"this_calculation": ["VASP, r²SCAN+U forces in one displaced cell for Γ phonons, 8 runs (10 atoms, 4×4×4 k-mesh, spin-polarised): 1.8 to 8.3 min each on 16 vCPUs, summing to 28 min.", "VASP, r²SCAN+U single point with Berry-phase polarisation, 5 runs (10 atoms, 4×4×4 k-mesh, spin-polarised): 98 s to 2.3 min each on 16 vCPUs, summing to 9.8 min.", "Together these used 10 vCPU-hours."]}}